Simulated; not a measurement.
{"formula": "Pd5Te", "space_group": "Cmmm", "property": "electric field gradients and quadrupole couplings", "method": {"name": "r²SCAN", "program": "our DFT code", "known_error": "In our tests on 74 crystals, 83 quadrupole couplings of various elements lay typically 10% from the measured ones, and within 25% four times in five, though small ones can be far off."}, "notes": ["The gradients are for atoms at rest. Vzz is the tensor's principal value of largest size. A coupling is the size of eQVzz/h, for the isotope's tabulated quadrupole moment Q (Stone, IAEA, INDC(NDS)-0833, 2021). A site's number counts its element's sites in the structure's order.", "Spin–orbit coupling is left out, which can move the gradients at and beside Te. In our tests it moved some heavy elements' by next to nothing, and Bi's in Bi₂Se₃ by over half."], "caution": "Some of these results are doubtful; see the notes after them.", "structure": {"cell": {"a": 4.131, "b": 11.466, "c": 4.05}, "sites": [["Pd", "2a", 0, 0, 0], ["Pd", "4i", 0, 0.334, 0], ["Pd", "4j", 0, 0.1683, 0.5], ["Te", "2c", 0.5, 0, 0.5]], "relaxed_in": "r²SCAN", "starting_structure": "a calculated one from the Alexandria database"}, "values": {"sites": {"Pd1": {"Vzz_1e21_V_per_m2": -8.53, "asymmetry": 0.1, "Vzz_axis": "along b", "isotope": "105Pd", "quadrupole_coupling_size_MHz": 136, "highest_NQR_line_MHz": 40.8}, "Pd2": {"Vzz_1e21_V_per_m2": -6.54, "asymmetry": 0.08, "Vzz_axis": "along a", "isotope": "105Pd", "quadrupole_coupling_size_MHz": 104, "highest_NQR_line_MHz": 31.3}, "Pd3": {"Vzz_1e21_V_per_m2": -4.96, "asymmetry": 0.1, "Vzz_axis": "along c", "isotope": "105Pd", "quadrupole_coupling_size_MHz": 79.1, "highest_NQR_line_MHz": 23.7}, "Te": {"Vzz_1e21_V_per_m2": 3.59, "asymmetry": 0.44}}}, "ground_state": {"method": "r²SCAN", "program": "our DFT code", "energy_above_hull_meV_per_atom": 46, "magnetic_order": "none"}, "notes_on_the_results": {"notes": ["By Löwdin's projections, Pd1's d orbitals hold 9.43 electrons, and dxy + dx²−y² − (dxz + dyz)/2 − dz² is −0.07, with z along the axis of Vzz; Pd2's d orbitals hold 9.37 electrons, and dxy + dx²−y² − (dxz + dyz)/2 − dz² is −0.08, with z along the axis of Vzz; Pd3's d orbitals hold 9.39 electrons, and dxy + dx²−y² − (dxz + dyz)/2 − dz² is −0.05, with z along the axis of Vzz. These counts move charge from anions to cations, so they compare only between sites with like neighbours, and to about 0.03 electron. A positive imbalance makes Vzz more positive, but uneven p orbitals, which aren't counted, often outweigh it.", "The gradient at Pd1, Pd2 and Pd3 is what is left of large parts that cancel. In our repeats of gradients over 0.3 × 10²¹ V/m² that passed our other checks, our DFT code's and VASP's sizes differed by over a quarter at 3 of 36 sites of Pd and 12 of 55 of Pt.", "At Te, a coarser mesh of k-points may change the gradient by up to a quarter, or by 0.04 × 10²¹ V/m² where it is small.", "The remaining notes are on the crystal's structure and ground state.", "The crystal lies 46 meV per atom above another structure of this formula, one built by analogy with a form of Pd₅As, in space group C2/m."]}, "run_times": {"this_property": ["Our DFT code, r²SCAN single point with electric field gradients (6 atoms, 4,080 k-points): 21 s on 16 vCPUs (AMD EPYC).", "Our DFT code, r²SCAN single point with electric field gradients (6 atoms, 1,944 k-points): 32 s on 4 vCPUs (AMD EPYC).", "Our DFT code, r²SCAN single point (6 atoms, 864 k-points): 24 s on 4 vCPUs (AMD EPYC).", "Together these used 9.3 vCPU-minutes."]}}